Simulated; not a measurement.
{"formula": "ScSbS3", "space_group": "P2_1/m", "property": "electronic permittivity and Born charges", "method": {"name": "HSE06 perturbation theory, with the ions held, on the structure from r²SCAN+rVV10", "program": "dft", "known_error": "In our tests of HSE06 on 19 crystals without moments, the electronic permittivity was typically 2% from the measured one, and at worst 35% too low."}, "notes": ["Those differ slightly, which adds to the error of any difference between the runs, and can by itself fail a check.", "The indices and the reflectance, at normal incidence, hold well below the gap and above the vibrations, and the polarisability is by Clausius and Mossotti's relation. A single permittivity is a mean over directions, and the single index and the reflectance follow from the mean electronic permittivity. The principal indices are listed lowest first, and the birefringence is their spread.", "Tensors have x along a and y in the plane of a and b, and a Born tensor is that of the atom at its site's listed position, with a row for each direction of the field. An element's sites are numbered in the structure's order.", "The structure's stability wasn't tested in HSE06.", "The values leave out spin–orbit coupling.", "The remaining notes are on the crystal's structure and ground state.", "Without spin–orbit coupling, a narrow gap in r²SCAN+rVV10 of a compound of Sb, Te, Hg or Tl can be too wide as well as too narrow."], "caution": "Some of these results are doubtful; see the notes after them.", "values": {"electronic_permittivity": 7.56, "refractive_index": 2.75, "principal_refractive_indices": [2.307, 2.933, 2.96], "birefringence": 0.654, "reflectance_below_the_gap": 0.218, "electronic_polarisability_Å3_per_formula_unit": 19.0, "electronic_permittivity_tensor": [[8.75, 0, -0.24], [0, 8.6, 0], [-0.24, 0, 5.34]], "born_charges_e": [{"site": "Sc", "mean": 3.42, "tensor": [[4.14, 0, -0.15], [0, 4.11, 0], [-0.09, 0, 2.01]]}, {"site": "Sb", "mean": 3.85, "tensor": [[4.76, 0, 0.09], [0, 4.92, 0], [-0.03, 0, 1.89]]}, {"site": "S1", "mean": -2.23, "tensor": [[-3.34, 0, 0.13], [0, -2.22, 0], [-0.07, 0, -1.12]]}, {"site": "S2", "mean": -2.27, "tensor": [[-2.42, 0, -0.01], [0, -3.57, 0], [0.14, 0, -0.8]]}, {"site": "S3", "mean": -2.78, "tensor": [[-3.13, 0, -0.06], [0, -3.23, 0], [0.05, 0, -1.97]]}]}, "structure": {"cell": {"a": 6.814, "b": 3.745, "c": 9.112, "beta": 90.61}, "sites": [["Sc", "2e", 0.068, 0.25, 0.1784], ["Sb", "2e", 0.4193, 0.25, 0.8013], ["S", "2e", 0.0942, 0.25, 0.6704], ["S", "2e", 0.4033, 0.25, 0.3361], ["S", "2e", 0.7871, 0.25, 0.9872]], "relaxed_in": "r²SCAN+rVV10", "starting_structure": "a calculated one from the Alexandria database"}, "ground_state": {"method": "r²SCAN+rVV10", "program": "dft", "energy_above_hull_meV_per_atom": 48, "magnetic_order": "none"}, "notes_on_the_results": {"notes": ["The field's k-mesh was a little too coarse. So HSE06's response is corrected by two thirds of the change that r²SCAN shows from that mesh to a converged one, since HSE06's electronic permittivity changed by about that share in our tests. Uncorrected, the mean electronic permittivity is 7.39.", "Light that passes straight through the layers has indices of 2.933 and 2.956, which differ by 0.023.", "Where the gap without exact exchange is narrow or closed, as it is here, HSE06's electronic permittivity can be far off."]}, "run_times": {"this_property": ["HSE06 single point (10 atoms, 36 k-points): 14 s on 16 vCPUs (AMD EPYC).", "HSE06 DFPT permittivity and Born charges with their ground state (10 atoms, 36 k-points): 28 min on 16 vCPUs (AMD EPYC).", "r²SCAN DFPT permittivity and Born charges with their ground state (10 atoms, 36 k-points): 47 s on 16 vCPUs (AMD EPYC).", "r²SCAN DFPT permittivity and Born charges with their ground state (10 atoms, 108 k-points, further k-points of its own for the field's response): 28 s on 16 vCPUs (AMD EPYC).", "Together these used 7.9 vCPU-hours."]}}